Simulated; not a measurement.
{"formula": "Nb6VW2", "space_group": "C2/m", "property": "optical response and colour of a metal", "method": {"name": "r²SCAN", "program": "dft", "known_error": "In our tests on 21 metals, its reflectance near 633 nm missed the measured one by 4 percentage points in the median, but by 19 to 28 in copper, TiN and AuAl₂, and in an earlier test by 38 in VN."}, "notes": ["The spectrum is that of independent particles, without local fields or spin–orbit coupling. The free electrons' damping isn't calculated, but taken as 0.1 eV. The transitions between bands are smeared by 0.1 eV, and their lifetimes, which would smooth peaks and dips, are left out.", "A reflectance is a flat surface's at normal incidence, and the colour is that of its mirror reflection in daylight. They and ε are means over polarisations. The film is free-standing and has that mean ε, and the sunlight is AM1.5G. The sphere is far smaller than the wavelength, and a value for a range is a mean over photon energy.", "The lowest plasmon is taken as the first energy at which ε₁ rises through zero with an ε₂ under 2, or under 5 if that zero is sharp. The strongest peak of energy loss can lie far higher. Over 8 eV ε₁ often grazes zero, so the plasmon can be many eV wide, and another zero could have counted. Its energy hasn't been tested against measurement."], "values": {"unscreened_plasma_energy_of_free_electrons_eV": 6.31, "least_unscreened_plasma_energy_over_polarisations_eV": 5.51, "polarisation_of_plasmon_and_onset": "in the direction in which the crystal conducts best", "lowest_plasmon_eV": 10.7, "interband_onset_eV": null, "reflectance_percent": {"450 nm": 57, "550 nm": 58, "633 nm": 59, "650 nm": 60}, "permittivity_at_633_nm": {"ε1": -3.4, "ε2": 24}, "interband_ε2": {"0.5 eV": 127, "0.75 eV": 43, "1 eV": 23, "1.25 eV": 20, "1.5 eV": 21, "2 eV": 24, "3 eV": 19, "5 eV": 22}, "plasmonic_quality_−ε1/ε2_at_633_nm": 0.14, "colour_CIELAB": {"L*": 81, "a*": 1, "b*": 1, "C*": 1}, "sunlight_absorbed_by_an_opaque_piece_percent": 32, "daylight_through_a_10_nm_film_percent": 18, "width_of_hyperbolic_range_eV": 0.0, "absorption_of_a_small_sphere_in_water_um2_per_um3": {"400 to 700 nm": 12, "700 to 1350 nm": 4.4}, "mean_interband_ε2_from_800_to_2500_nm": 37}, "structure": {"cell": {"a": 10.261, "b": 3.235, "c": 9.718, "beta": 108.98}, "sites": [["Nb", "4i", 0.002, 0, 0.6734], ["Nb", "4i", 0.3278, 0, 0.1082], ["Nb", "4i", 0.3285, 0, 0.4394], ["V", "2a", 0, 0, 0], ["W", "4i", 0.3433, 0, 0.7863]], "relaxed_in": "r²SCAN", "starting_structure": "a calculated one from the Alexandria database"}, "ground_state": {"method": "r²SCAN", "program": "dft", "energy_above_hull_meV_per_atom": 50, "magnetic_order": "none"}, "notes_on_the_results": {"notes": ["The free electrons' plasma energy is 6.31 eV (7.5 along b, 5.8 at 5° from a and 5.5 nearly perpendicular to the ab plane). The plasmon is given for light polarised in the direction in which the crystal conducts best. That polarisation's ε₁ first rises through zero at 3.87 eV, but with an ε₂ of 14 that is too damped to count as a plasmon. The lowest zero that is sharp, or has little loss, is the plasmon at 10.70 eV.", "Up to 8 eV, the mean ε₂ of the transitions between bands has a local peak of 24 at 4.8 eV. For light polarised in the direction in which the crystal conducts best, the ε₂ of the transitions between bands is already over 1 at 0.3 eV, the lowest energy that is looked at, so no onset is given. A clear window, in which it stays under 1 just above the plasmon, is looked for only where the plasmon lies under 5 eV.", "Between 0.5 and 5 eV, a small sphere of it in water absorbs with its most prominent peak at 3.84 eV, where its cross-section for each volume is 26 μm² per μm³ and ε is −0.34 + 14i for the polarisation that absorbs most. The sphere's plasmon needs ε₁ near −3.5 and a small ε₂.", "From 3.71 eV to 3.90 eV, ε₁ is negative for one polarisation and positive for another, and that is the widest of several such stretches. But to count as hyperbolic it has to be larger in size than ε₂ in both, and no such range is 0.05 eV wide. Within that stretch it comes nearest at 3.78 eV, where ε is −1.0 + 15i at 48° from c and 0.92 + 14i at 29° from a."]}, "run_times": {"this_property": ["r²SCAN single point with independent-particle optics (9 atoms, 432 k-points, 153 bands, k·p interpolation between the k-points): 3.6 min on 4 vCPUs (AMD EPYC)."]}}